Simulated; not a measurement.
{"formula": "PtCu5Al6", "space_group": "Immm", "property": "Bader charges", "method": {"name": "r²SCAN, with Bader's analysis of the density", "program": "our DFT code", "known_error": "In our tests on over 100 crystals, our DFT code's and VASP's mean charges of an element differed by 0.01 e in the median, and by about 0.3 e at most, in perchlorates, where our DFT code's match a calculation with all the electrons."}, "notes": ["Sites are numbered by element in the order of the structure's list, and are given only where an element's atoms differ by 0.05 e or more.", "A Bader charge is not an oxidation state: in a salt it's usually smaller, and in an alloy it also counts how the atoms share the space.", "Our own script averages the atoms' charges, and gives any maximum of the density on a bond between two like atoms of a non-metal or metalloid to those atoms.", "Electrons between the atoms, as in an electride, count as an atom's unless the density has a maximum there.", "The values leave out spin–orbit coupling."], "values": {"mean_charges_e": {"Pt": -3.27, "Cu": -1.36, "Al": 1.68}, "charges_of_unlike_sites_e": {"Cu1": -1.11, "Cu2": -1.66, "Cu3": -1.18, "Al1": 1.76, "Al2": 1.64}, "mean_basin_volumes_Å3": {"Pt": 27.9, "Cu": 17.4, "Al": 7.1}}, "structure": {"cell": {"a": 4.255, "b": 5.862, "c": 12.665}, "sites": [["Pt", "2a", 0, 0, 0], ["Cu", "2d", 0.5, 0, 0.5], ["Cu", "4i", 0, 0, 0.3332], ["Cu", "4j", 0.5, 0, 0.1679], ["Al", "4h", 0, 0.243, 0.5], ["Al", "8l", 0, 0.2534, 0.1689]], "relaxed_in": "r²SCAN", "starting_structure": "a calculated one from the Alexandria database"}, "ground_state": {"method": "r²SCAN", "program": "our DFT code", "energy_above_hull_meV_per_atom": 69, "magnetic_order": "none"}, "run_times": {"this_property": ["Our DFT code, r²SCAN single point with Bader charges (12 atoms, 576 k-points): 41 s on 4 vCPUs (AMD EPYC)."]}}